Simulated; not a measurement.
{"formula": "BaLa2PtO5", "space_group": "P4/mbm", "property": "point defect", "of": {"defect": "interstitial H"}, "method": {"name": "r²SCAN supercell at one k-point, searched from several starting structures in PBEsol, corrected for its size, and set against HSE06's band edges", "program": "VASP 6.6.1, with our DFT code for the band edges and the permittivity, and pydefect 0.10.1 for the correction", "known_error": "Hydrogen's levels were 0.07 eV from measured ones on average in eight semiconductors, though in wide gaps it came out deep where a shallow state is also seen; formation energies were 0.5 eV off for Schottky and Frenkel pairs, nearly all in halides, and a like calculation of neutral oxygen vacancies was 0.8 eV off."}, "notes": ["Charges from +1 to −1 were calculated, in a supercell of 72 atoms whose images lie 11.4 Å apart. There, at one mean-value k-point, away from Γ, VASP relaxed 13 defect structures with PBEsol, and then, with r²SCAN, the best at each charge that the defect held. A relaxation stops, often at its first step in the second functional, once it is predicted to gain under 4 meV more in the first or 8 meV in the second, and that gain is counted. One that runs out of steps may have up to 50 meV left. The size correction (after Kumagai and Oba) uses a static permittivity of 27 to 31 by axis.", "Only its likeliest places were calculated, so a lower one may have been missed. Only the nearest neighbours are listed, so longer bonds may be left out. In such a compound of Pt, HSE06's gap may be too wide as well as too narrow, and the levels' depths err with it. The edges' error also passes into the formation energies of charged states, and of those with a shallow or localised carrier.", "The remaining notes are on the crystal's structure and ground state.", "In our tests on compounds of Rh, Ir, Pd, Pt or Au with oxygen or a halogen, the gap in r²SCAN was typically 30 to 50% narrower than HSE06's, which may itself be too wide.", "With spin–orbit coupling a gap in r²SCAN is usually too narrow, so it needn't be nearer the real one than the gap without."], "caution": "Some of these results are doubtful; see the notes after them.", "values": {"host_band_gap_eV": 3.67, "stable_charges": [1, -1], "transition_levels": [{"charges": "+1/-1", "above_valence_band_eV": 2.49, "below_conduction_band_eV": 1.18}], "formation_energy_with_fermi_level_at_valence_band_top_eV": {"+1": -0.4, "0": 2.47, "-1": 4.59}, "formation_energy_with_fermi_level_in_mid_gap_eV": 1.44, "growth_for_these_energies": {"favours_the_defect": "most", "chemical_potentials_from_elements_at_0_K_eV": {"H": -0.99}, "in_equilibrium_with": ["elemental Pt", "solid La₂O₃ from the Materials Project", "solid Ba(OH)₂ from the Materials Project"]}, "capture_of_a_carrier": {"charge_before": -1, "captures": "hole", "zero_phonon_line_eV": 2.11, "relaxation_energy_eV": 0.89, "mean_phonon_energy_meV": 75, "huang_rhys_factor": 11.9, "classical_barrier_to_nonradiative_capture_eV": 0.42, "emission_peak_if_radiative_eV": 1.22, "emission_width_at_300_K_eV": 0.64}}, "structure": {"cell": {"a": 6.908, "c": 5.945}, "sites": [["Ba", "2a", 0, 0, 0], ["La", "4h", 0.1753, 0.6753, 0.5], ["Pt", "2d", 0, 0.5, 0], ["O", "2b", 0, 0, 0.5], ["O", "8k", 0.3586, 0.8586, 0.2464]], "relaxed_in": "r²SCAN", "starting_structure": "a measured one from the Crystallography Open Database"}, "ground_state": {"method": "r²SCAN", "program": "our DFT code", "energy_above_hull_meV_per_atom": 0, "magnetic_order": "none"}, "notes_on_the_results": {"notes": ["Aligned by the mean electrostatic potential, HSE06's valence-band top lies 0.78 eV below r²SCAN's, and its conduction-band bottom 0.19 eV above r²SCAN's, whose gap is 2.70 eV with the supercell's settings. These values leave out spin–orbit coupling, which narrows the ground state's gap by 0.14 eV. Unless it is said below, a deep level stays put while those edges move, so its depth changes by that edge's shift.", "The level (+1/−1) takes more than one electron at once (negative U), and there the charge 0 lies 0.38 eV higher.", "At a charge of +1, it has 1 O at 0.98 Å. At a charge of −1, it has 1 Pt at 1.94 Å, 1 O at 2.37 Å, 1 La at 2.41 Å and 2 Ba at 2.57 Å.", "From H₂ gas at 1000 K and 1 bar, whatever else that would form, H⁺ costs −0.68 eV with the Fermi level at the valence-band top.", "At a charge of −1 the defect can capture a hole from the valence-band top, which frees 2.11 eV. The atoms then move, by 3.2 amu^½ Å in mass-weighted distance, and give 0.89 eV to phonons, so the emission peaks at 1.22 eV. Of that relaxation, 0.29 eV is the correction for the cell's size, mostly for the ions' polarisation beyond it. The motion and its forces are only those within the cell. By the forces that set off that motion, the phonons' mean energy is 75 meV, and so the Huang–Rhys factor is 12. That makes the band 0.61 eV wide at half its height in the cold, and 0.64 eV at 300 K. The two states' parabolas cross 0.42 eV up, which is the classical barrier to capture without light. Any error in HSE06's gap passes into these energies. This capture is at the level (0/−1), 2.11 eV above the valence-band top and 1.56 eV below the conduction-band bottom. That isn't among the levels above, since the state at a charge of 0 misses being stable by 0.38 eV where it comes nearest. In that state, with one unpaired electron and 45% of the atoms' spin on one Pt, it has 1 Pt at 1.68 Å. Stiff modes rule the phonons' mean energy, so the Huang–Rhys factor is a lower bound. The hole is taken from its band's edge, though by this method it first traps itself in this crystal, by 0.37 eV, which would lower the zero-phonon line by as much. In our tests in GaN, this method's emission peaks were 0.15 to 0.9 eV too low.", "Much of the conduction-band bottom lies on La, whose 4f levels r²SCAN misplaces, so the defect's levels are less sure than usual.", "H₂ and O₂ are taken as no richer than at 1000 K and 1 bar, and all else is at 0 K. Steam and hydrogen's other gaseous compounds are counted only as solids at 0 K, so in a crystal that hydrogen reduces easily the true formation energy is higher. With the Fermi level less than 0.40 eV above the valence-band top its energy is below zero, so it would form until it had pushed the Fermi level back."]}, "run_times": {"this_property": ["Our DFT code, r²SCAN single point (18 atoms, 36 k-points): 10 s on 4 vCPUs (AMD EPYC).", "Our DFT code, HSE06 single point with band energies (18 atoms, 36 k-points, bands at 4 k-points): 2.1 min on 16 vCPUs (AMD EPYC).", "Our DFT code, r²SCAN single point with band energies (18 atoms, 5×5×5 k-mesh, bands at 4 k-points): 15 s on 4 vCPUs (AMD EPYC).", "Our DFT code, r²SCAN DFPT Γ-point phonons, permittivity and Born charges with their ground state (18 atoms, 36 k-points, further k-points of its own for the field's response): 43 s on 16 vCPUs (AMD EPYC).", "pydefect, finite-size charge corrections, 14 runs: 2 to 3 s each on 4 vCPUs (AMD EPYC), summing to 30 s.", "Its runs, timed or not, include those on the perfect crystal, and any on an element, but not those behind its hull of competing phases."]}}